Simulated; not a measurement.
{"formula": "BiSbTe3", "space_group": "P2/m", "property": "a dopant's or impurity's charge states, levels and formation energy", "of": {"defect": "Zr on Sb's site"}, "series": ["Guests on Sb's site in BiSbTe3 (P2/m)", "Zr on Sb's site in different crystals"], "results": {"r²SCAN+rVV10": {"method": {"name": "r²SCAN+rVV10 supercell at one k-point, searched from several starting structures in PBEsol, corrected for its size, and set against HSE06's band edges, with the energies of the states that are stable or nearly so from a larger supercell of 100 atoms at four k-points", "program": "VASP 6.6.1 for the supercells and the alignment of the band edges, and our DFT code for the host's permittivities, gap in HSE06 and competing phases, with our own scripts for the search, the relaxations and the size correction", "known_error": "As it's run here, against 33 measured levels of 4d and 5d metals on a site (21 in Si or Ge), this method was 0.18 eV off on average, or 14% of the gap (35% at worst), and mostly too high, where guessing mid-gap is 26% off. Any that it didn't find in the gap (5) count as at its edge. That passed our mark. As it's run here, 16 levels of single donors were 0.12 eV from measured ones on average, or 39% of their mean depth. It gave no value for 4 more, which may be the harder ones. For impurities of all sorts it missed our pass mark in Ge, since it lacked over a fifth of the levels and it often mistook the change from one guest to another: 29 levels were 24% of the gap off on average, and mostly too high. The tests of the method as it's run here weren't blind: the calculation, and our rules for which values count, were refined after results on those cases had been seen, though nothing was fitted to them. With earlier builds and no larger supercell, a blind test missed our pass mark on 20 donors, whose depths were 0.15 eV from measured ones on average (75% of the mean depth). Formation energies were checked only for 8 interstitial 3d metals in Si, and were 0.43 eV (16%) from measured ones on average, and mostly too low.", "formation_energies": "They are VASP's, all lowered by 0.03 eV, which is our DFT code's difference from it on single points at a charge of +1, each with its own elements. That is because VASP's PAW files here are lighter."}, "values": {"host_band_gap_in_HSE06_eV": 0.6, "stable_charges": [1, 0], "further_charges_may_be_stable": true, "transition_levels": [{"charges": "+1/0", "rests_on": "a hydrogen-like model with r²SCAN's band mass", "above_valence_band_eV": 0.6, "below_conduction_band_eV": 0.0, "kind": "shallow donor"}], "formation_energy_with_fermi_level_at_valence_band_top_eV": {"+1": 0.19, "0": 0.79}, "formation_energy_with_fermi_level_in_mid_gap_eV": 0.49, "growth_for_these_energies": {"favours_the_defect": "most", "chemical_potentials_from_elements_at_0_K_eV": {"Zr": -2.74, "Sb": 0.0}, "in_equilibrium_with": ["elemental Sb", "solid Sb₂Te₃ from the Materials Project", "solid ZrTe₂ from the Materials Project"]}}, "bader_charges": {"method": "Bader's partition of r²SCAN+rVV10's density in our DFT code, on VASP's structures and spins, in units of e. They are usually much smaller than formal charges.", "by_the_cell's_charge": {"+1": {"guest": 1.79, "atom_that_it_replaces": 0.6, "nearest_neighbours": [{"element": "Te", "count": 6, "mean_charge": -0.65, "in_the_perfect_crystal": -0.48}]}}}, "second_code": {"method": "Our DFT code repeated the stable states in r²SCAN+rVV10 as single points on VASP's structures and spins, with its own PAW files and its own energies of the elements. It then searched each for a lower electronic state, with the spin free and the atoms held. The structures, the band edges, any change in a larger supercell and any hydrogen-like estimate are taken from the first calculation, so those aren't checked.", "formation_energy_from_the_elements_in_mid_gap": {"VASP_eV": -2.23, "dft_eV": -2.25, "difference_as_percent": -1.1}, "search_by_charge": {"+1": "It found no state more than 0.05 eV lower."}}}, "HSE06": {"method": {"name": "HSE06 supercell at one k-point, with the atoms relaxed from where r²SCAN+rVV10 left them after a search in PBEsol, and corrected for its size, with r²SCAN+rVV10's changes of energy in a larger supercell of 100 atoms at four k-points", "program": "Our DFT code, after the semilocal runs in VASP 6.6.1, with our own scripts for the search, the relaxations and the size correction", "known_error": "As it's run here, against 33 measured levels of 4d and 5d metals on a site (21 in Si or Ge), this method was 0.12 eV off on average, or 10% of the gap (32% at worst), and mostly too high, where guessing mid-gap is 26% off. Any that it didn't find in the gap (6) count as at its edge. That passed our mark. As it's run here, 19 levels of single donors were 0.10 eV from measured ones on average, or 32% of their mean depth. It gave no value for 1 more, which may be the harder ones. For impurities of all sorts it missed our pass mark in Ge, since it lacked over a fifth of the levels and it often mistook the change from one guest to another: 30 levels were 24% of the gap off on average, and mostly too high. The tests of the method as it's run here weren't blind: the calculation, and our rules for which values count, were refined after results on those cases had been seen, though nothing was fitted to them. With an earlier build of VASP, no larger supercell and the atoms held, a blind test missed our pass mark on 20 donors, whose depths were 0.13 eV from measured ones on average (59% of the mean depth)."}, "values": {"host_band_gap_eV": 0.63, "stable_charges": [1, 0], "further_charges_may_be_stable": true, "transition_levels": [{"charges": "+1/0", "rests_on": "a hydrogen-like model with r²SCAN's band mass", "above_valence_band_eV": 0.63, "below_conduction_band_eV": 0.0, "kind": "shallow donor"}]}}, "DD-RSH-CAM": {"method": {"name": "DD-RSH-CAM supercell at one k-point, with the atoms relaxed from where r²SCAN+rVV10 left them after a search in PBEsol, and corrected for its size, with r²SCAN+rVV10's changes of energy in a larger supercell of 100 atoms at four k-points", "program": "Our DFT code, after the semilocal runs in VASP 6.6.1, with our own scripts for the search, the relaxations and the size correction", "known_error": "As it's run here, against 31 measured levels of 4d and 5d metals on a site (21 in Si or Ge), this method was 0.17 eV off on average, or 13% of the gap (32% at worst), and mostly too high, where guessing mid-gap is 25% off. Any that it didn't find in the gap (6) count as at its edge. That passed our mark. It gave no value for 2 more. As it's run here, 20 levels of single donors were 0.15 eV from measured ones on average, or 50% of their mean depth, and mostly too deep. For impurities of all sorts it missed our pass mark in Ge, since it lacked over a fifth of the levels and it often mistook the change from one guest to another: 30 levels were 23% of the gap off on average, and mostly too high. The tests of the method as it's run here weren't blind: the calculation, and our rules for which values count, were refined after results on those cases had been seen, though nothing was fitted to them. With an earlier build of VASP, no larger supercell and the atoms held, a blind test missed our pass mark on 17 donors, whose depths were 0.19 eV from measured ones on average (79% of the mean depth)."}, "values": {"host_band_gap_eV": 0.47, "stable_charges": [1, 0], "further_charges_may_be_stable": true, "transition_levels": [{"charges": "+1/0", "rests_on": "a hydrogen-like model with r²SCAN's band mass", "above_valence_band_eV": 0.47, "below_conduction_band_eV": 0.0, "kind": "shallow donor"}]}}}, "agreement": "The functionals r²SCAN+rVV10, HSE06 and DD-RSH-CAM agree that this defect can turn positive (a donor level), and that it is stable at a charge of +1 and 0. A level counts here however deep it is, and needn't dope the crystal. Further charges may be stable in each. The one level that can be compared is (+1/0): r²SCAN+rVV10, HSE06 and DD-RSH-CAM make it shallow by the same hydrogen-like model, and differ by under 1% of the gap. These results aren't independent: the hybrids start from r²SCAN+rVV10's structures and spins, or from each other's, and try no other charge, and r²SCAN+rVV10 takes HSE06's band edges.", "formation_energy_from_the_elements_in_mid_gap": {"about": "The guest comes from its element at 0 K, and any atom that it replaces returns to its own, so no compound limits their chemical potentials. The Fermi level is in the middle of HSE06's gap, and each method has its own lowest charge there. The elements have r²SCAN's structures and magnetic orders in each method, but for weak moments and moves worth under 0.05 eV, and any change that r²SCAN found in a larger supercell is added in each. Unless it's noted otherwise, the r²SCAN and rev-vdW-DF2 values are VASP's, shifted by our DFT code's difference from it on single points in r²SCAN. The HSE06 value comes from the same code and supercells as its levels, with no dispersion forces. The rev-vdW-DF2 value comes from single points in VASP on r²SCAN's structures and spins, at each charge within 0.5 eV of the lowest in r²SCAN. HSE06's and rev-vdW-DF2's formation energies haven't been checked against measurements. HSE06's value rests on elemental Zr, and a hybrid is poorly suited to a metal with partly filled d bands.", "r²SCAN+rVV10": {"program": "VASP, shifted towards our DFT code", "charge": 1, "energy_eV": -2.25}, "HSE06": {"program": "our DFT code", "charge": 1, "energy_eV": -2.37, "by_charge_with_fermi_level_at_valence_band_top_eV": {"+1": -2.69}}, "rev-vdW-DF2": {"program": "VASP, shifted towards our DFT code", "charge": 1, "energy_eV": -1.76}, "agreement": {"on_the_sign": "they agree", "spread_eV": 0.61, "spread_as_percent_of_the_mean_size": 29}}, "explaining_quantities": {"about": "These are for the first supercell, and the charges that came out stable, except those whose energy is only an estimate. Each functional relaxes from the last one's structure, and stops once it's predicted to gain under 8 meV more (16 in r²SCAN, after its first step), so distances may be a few hundredths of an Å off its own minimum, or still the last one's. One k-point can split bonds that should be equal, by as much as 6% for a soft centre in a narrow gap, and so a splitting of that size doesn't show a real distortion. A guest's move off its site may be false too. Orbitals are Kohn–Sham ones at the supercell's one k-point, which misses the band edges, and count from that functional's own valence-band top with no correction for the cell's charge, so they aren't transition levels. The nearest atoms needn't all be bonded.", "host_band_edges_on_r²SCAN+rVV10's_structure_with_the_mean_potentials_aligned": {"r²SCAN+rVV10": {"valence_band_top_eV": 0.0, "conduction_band_bottom_eV": 0.44}, "HSE06": {"valence_band_top_eV": -0.16, "conduction_band_bottom_eV": 0.44}}, "host_static_permittivity_in_r²SCAN_principal_values": [27.1, 157.0, 159.9], "r²SCAN+rVV10": {"moments_and_shares": "within VASP's atomic spheres", "nearest_atoms_of_the_replaced_atom_Å": {"Te": [2.98, 3.01, 3.02, 3.19, 3.2, 3.22]}, "by_charge": {"+1": {"nearest_atoms_Å": {"Te": [2.94, 2.94, 2.94, 2.97, 2.98, 2.99]}, "guest_off_its_site_Å": 0.14, "largest_move_of_a_host_atom_Å": 0.18, "the_cell's_moment_μB": 0, "highest_filled_orbital": {"eV": -0.28, "percent_on_the_guest": 3}, "lowest_empty_orbital": {"eV": 0.7, "percent_on_the_guest": 5}}}}, "HSE06": {"moments_and_shares": "Hirshfeld's and Voronoi's, in our DFT code", "nearest_atoms_of_the_replaced_atom_Å": {"Te": [2.96, 2.99, 3.0, 3.18, 3.2, 3.21]}, "by_charge": {"+1": {"nearest_atoms_Å": {"Te": [2.92, 2.92, 2.93, 2.93, 2.94, 2.95]}, "guest_off_its_site_Å": 0.16, "largest_move_of_a_host_atom_Å": 0.18, "the_cell's_moment_μB": 0, "highest_filled_orbital": {"eV": -0.27, "percent_on_the_guest": 2}, "lowest_empty_orbital": {"eV": 0.97, "percent_on_the_guest": 2}}}}, "DD-RSH-CAM": {"moments_and_shares": "Hirshfeld's and Voronoi's, in our DFT code", "nearest_atoms_of_the_replaced_atom_Å": {"Te": [2.97, 3.0, 3.01, 3.19, 3.2, 3.22]}, "by_charge": {"+1": {"nearest_atoms_Å": {"Te": [2.92, 2.92, 2.92, 2.94, 2.95, 2.96]}, "guest_off_its_site_Å": 0.15, "largest_move_of_a_host_atom_Å": 0.19, "the_cell's_moment_μB": 0, "highest_filled_orbital": {"eV": -0.29, "percent_on_the_guest": 3}, "lowest_empty_orbital": {"eV": 0.79, "percent_on_the_guest": 2}}}}}, "structure": {"host": {"relaxed_in": "r²SCAN+rVV10", "relaxed_by": "our DFT code", "cell": {"a": 7.526, "b": 4.339, "c": 10.692, "beta": 103.61}, "sites": [["Bi", "2m", 0.3967, 0, 0.1951], ["Sb", "2n", 0.1013, 0.5, 0.8084], ["Te", "1a", 0, 0, 0], ["Te", "1e", 0.5, 0.5, 0], ["Te", "2m", 0.2064, 0, 0.646], ["Te", "2n", 0.2771, 0.5, 0.3604]], "starting_structure": "an ordered model of a disordered alloy, made by putting other elements into a structure from the Materials Project or the Crystallography Open Database and relaxing it with the learned potential PET-OMat"}, "defect_in_r²SCAN+rVV10": {"supercell_vectors_Å": [[-7.526, 8.678, 0.004], [5.016, 4.339, 10.388], [2.51, 8.678, -10.393]], "the_16_nearest_atoms_from_the_guest_by_charge_Å": {"+1": [["Te", -2.34, 0.01, -1.78], ["Te", 1.15, 2.09, -1.72], ["Te", 1.12, -2.09, -1.75], ["Te", -1.19, -2.06, 1.77], ["Te", -1.16, 2.08, 1.78], ["Te", 2.41, 0.02, 1.76], ["Bi", -3.75, 2.19, -0.15], ["Sb", 0.01, 4.34, -0.12], ["Sb", -0.03, -4.35, -0.15], ["Bi", -3.76, -2.19, -0.19], ["Bi", 3.77, -2.18, -0.2], ["Bi", 3.81, 2.16, -0.2], ["Sb", -2.49, 0.01, 3.87], ["Bi", 1.25, -2.16, 3.91], ["Bi", 1.26, 2.18, 3.92], ["Te", 2.5, -4.33, 1.85]]}}}, "notes": {"on all the methods": ["Charges from +1 to −1 were calculated, in a supercell of 50 atoms whose images lie 11.5 Å apart. There, at one mean-value k-point, away from Γ, VASP relaxed 20 defect structures with PBEsol, and then, with r²SCAN+rVV10, the best at each charge that the defect held. A relaxation stops, often at its first step in the second functional, once it is predicted to gain under 4 meV more in the first or 8 meV in the second (16 after its first step), and that gain is counted. One that runs out of steps may have up to 50 meV left. The size correction (after Kumagai and Oba) uses a static permittivity of 27 to 160 by axis. Across a direct gap of only 0.47 eV that permittivity may be too large, and so the correction too small. It may also be unconverged. Of the structures in PBEsol, 4 began from random distortions, at a charge of +1. Where PBEsol left other forms near the best there, the lowest few were relaxed in r²SCAN+rVV10 too. That stage found no clearly lower state that is counted.", "Only the nearest neighbours are listed, so longer bonds may be left out.", "Every value leaves out spin–orbit coupling, which in r²SCAN+rVV10 narrows the host's gap by 0.35 eV (78%).", "The host was relaxed with its symmetry kept. On a coarser k-mesh that both codes took, VASP's gap with the supercell's PAW files differs from our DFT code's in HSE06 by −0.069 eV (−11.4%), and in DD-RSH-CAM by −0.055 eV (−11.9%). The conduction-band bottom is set by our DFT code's gap, so depths below it from VASP's cells would change by as much against VASP's own.", "DD-RSH-CAM's share of exact exchange comes from the electronic permittivity in r²SCAN, and wasn't made self-consistent. Fitted to the screening in the random-phase approximation on r²SCAN's bands, its inverse range is 1.17 Å⁻¹.", "Spin–orbit coupling closes the host's gap in r²SCAN, or nearly does, and may invert its bands, so that gap's change may understate how far the edges move.", "The search can still miss a lower structure. In 91 settled defects of a random sample, twelve further random starting structures at each charge that they held lowered the least energy at some Fermi level by over 0.1 eV in 11, in r²SCAN's first supercell. The median of those falls was 0.4 eV (17% of the gap), and the largest 1.9 eV. Counting unstable charges too, 27 of 424 states fell by over 0.1 eV. This record's values include no such further random structures.", "To scale any error here, 0.1 eV is 17% of this crystal's gap in HSE06. The tests and other runs of ours that the methods' notes cite mostly used earlier builds of the programs."], "on r²SCAN+rVV10": ["Aligned by the mean electrostatic potential, HSE06's valence-band top lies 0.16 eV below r²SCAN+rVV10's, and its conduction-band bottom 0.01 eV above r²SCAN+rVV10's, whose gap is 0.44 eV with the supercell's settings. Unless it is said below, a deep level stays put while those edges move, so its depth changes by that edge's shift.", "With r²SCAN+rVV10, VASP also relaxed the states that are stable or nearly so in a larger supercell, of 100 atoms whose images lie 15.1 Å apart, and corrected them likewise. That changed their energies by +0.11 eV at +1. In that cell they and the perfect crystal were last relaxed with four k-points in place of one, which by itself changed their energies by up to 0.02 eV. The results include those changes, while the structures are the first cell's. Any other charge takes the change of the nearest one that was repeated. Counting from the valence-band top, the first cell alone gave (+1/0) shallow, under 0.01 eV from the conduction-band bottom by a hydrogen-like model. A still larger cell might move the formation energy by up to as much again, either way.", "The level (+1/0) is shallow: no deeper state of its electron was found by a search that began in PBEsol, and a hydrogen-like model with a calculated band mass of 0.17 free-electron masses binds it by under 0.01 eV.", "At a charge of +1, it has 6 Te at 2.94 to 2.99 Å, where Sb had 6 Te at 2.99 to 3.21 Å.", "These energies put the crystal 2 meV per atom above its competing phases of other formulas, which is within the functional's error, so it is taken as level with them, which narrows the chemical potentials' range or fixes them.", "Where Zr has a partly filled d or f shell, its levels are less sure, since r²SCAN misplaces such a shell. At a charge of −1 the extra electrons spread widely from each of the search's usual starting structures that settled in PBEsol, whose conduction band lies too low. So four distorted starting structures were relaxed again at a k-point where that band lies 0.32 eV higher. None gave a settled structure with those electrons localised in the gap. A DX centre isn't ruled out.", "The chemical potentials rest on energies at 0 K in r²SCAN+rVV10, by our DFT code, of the elements, the host and any competing phases, each relaxed within its symmetry and searched for lower magnetic states in small cells. Those phases were picked from lists of known and predicted crystals by earlier calculations and learned potentials' estimates, so one may have been missed. Unmeasured cells that seem to be only the host with a little of the guest weren't counted."], "on HSE06": ["Our DFT code then relaxed the perfect cell and two of the defect's structures in HSE06, on the same lattice but without dispersion forces. The perfect cell's atoms moved by up to 0.05 Å, which gained 0.05 eV, and the defect's structures were given the same moves beforehand. The valence-band top and the gap of 0.63 eV are HSE06's by our DFT code for the crystal's own cell, whose atoms were relaxed likewise, but on a k-mesh and with its symmetry kept. That widened the gap by 0.03 eV.", "At each structure's end our DFT code searched for a lower electronic state, with the net spin free. The atoms were held in that search, so it can miss a state that is lower only once they have moved. For the states that count it found none more than 0.03 eV lower.", "With r²SCAN+rVV10, VASP also relaxed the states that are stable or nearly so in a larger supercell, of 100 atoms whose images lie 15.1 Å apart, and corrected them likewise. That changed their energies by +0.11 eV at +1. In that cell they and the perfect crystal were last relaxed with four k-points in place of one, which by itself changed their energies by up to 0.02 eV. HSE06 wasn't run in that cell, and its energies at those charges are given the same changes. Any other charge takes the change of the nearest one that was repeated.", "As the Fermi level rises through the gap, the defect's charge goes from +1 to 0. (+1/0) is shallow: no deeper state of its electron was found, and a hydrogen-like model with a calculated band mass of 0.17 free-electron masses binds it by under 0.01 eV. No negative state was found to be stable in the gap.", "Counting from the valence-band top, the study from r²SCAN+rVV10's energies, in HSE06's gap of 0.60 eV on r²SCAN's structure, has (+1/0) shallow, under 0.01 eV from the conduction-band bottom by a hydrogen-like model.", "At a charge of +1, it has 6 Te at 2.92 to 2.95 Å, where Sb had 6 Te at 2.96 to 3.20 Å.", "In HSE06 some of the charge is in a band at a charge of 0, so that state is left out.", "The defect's own relaxation in HSE06 gained 0.02 eV at +1.", "Where Zr has a partly filled d or f shell, its levels are less sure, since its starting structures and spins come from semilocal functionals, and a hybrid too can misplace such a shell. At a charge of −1 the extra electrons spread widely from each of the search's usual starting structures that settled in PBEsol, whose conduction band lies too low. So four distorted starting structures were relaxed again at a k-point where that band lies 0.32 eV higher. None gave a settled structure with those electrons localised in the gap. A DX centre isn't ruled out.", "These further numbers aren't settled. A state at a charge of 0 isn't counted, since some of the charge is in a band. If it is counted, then by HSE06's own states, at +1 and 0, (+1/0) lies 0.22 eV inside the conduction band. The energy of so spread an electron depends on the cell. At its one k-point, the perfect crystal's lowest empty level lies 0.26 eV above the conduction-band bottom, and the electron gains up to 0.08 eV by exchange with itself.", "A shallow level's depth isn't the hybrid's own, since the model takes the mass and permittivity that the study in r²SCAN used."], "on DD-RSH-CAM": ["Our DFT code then relaxed the perfect cell and two of the defect's structures in DD-RSH-CAM, on the same lattice but without dispersion forces. The perfect cell's atoms moved by up to 0.02 Å, which gained 0.00 eV, and the defect's structures were given the same moves beforehand. The valence-band top and the gap of 0.47 eV are DD-RSH-CAM's by our DFT code for the crystal's own cell, whose atoms were relaxed likewise, but on a k-mesh and with its symmetry kept. That widened the gap by 0.01 eV. DD-RSH-CAM's share of exact exchange falls from 100% at short range to 3% at long range, which is the inverse of the crystal's electronic permittivity, and is half way between at 0.4 Å.", "At each structure's end our DFT code searched for a lower electronic state, with the net spin free. The atoms were held in that search, so it can miss a state that is lower only once they have moved. For the states that count it found none more than 0.03 eV lower.", "With r²SCAN+rVV10, VASP also relaxed the states that are stable or nearly so in a larger supercell, of 100 atoms whose images lie 15.1 Å apart, and corrected them likewise. That changed their energies by +0.11 eV at +1. In that cell they and the perfect crystal were last relaxed with four k-points in place of one, which by itself changed their energies by up to 0.02 eV. DD-RSH-CAM wasn't run in that cell, and its energies at those charges are given the same changes. Any other charge takes the change of the nearest one that was repeated.", "As the Fermi level rises through the gap, the defect's charge goes from +1 to 0. (+1/0) is shallow: no deeper state of its electron was found, and a hydrogen-like model with a calculated band mass of 0.17 free-electron masses binds it by under 0.01 eV. No negative state was found to be stable in the gap.", "Counting from the valence-band top, the study from r²SCAN+rVV10's energies, in HSE06's gap of 0.6 eV, has (+1/0) shallow, under 0.01 eV from the conduction-band bottom by a hydrogen-like model.", "At a charge of +1, it has 6 Te at 2.92 to 2.96 Å, where Sb had 6 Te at 2.98 to 3.21 Å.", "In DD-RSH-CAM some of the charge is in a band at a charge of 0, so that state is left out.", "The defect's own relaxation in DD-RSH-CAM gained 0.02 eV at +1.", "Where Zr has a partly filled d or f shell, its levels are less sure, since its starting structures and spins come from semilocal functionals, and a hybrid too can misplace such a shell. At a charge of −1 the extra electrons spread widely from each of the search's usual starting structures that settled in PBEsol, whose conduction band lies too low. So four distorted starting structures were relaxed again at a k-point where that band lies 0.32 eV higher. None gave a settled structure with those electrons localised in the gap. A DX centre isn't ruled out.", "These further numbers aren't settled. A state at a charge of 0 isn't counted, since some of the charge is in a band. If it is counted, then by DD-RSH-CAM's own states, at +1 and 0, (+1/0) lies 0.23 eV inside the conduction band. The energy of so spread an electron depends on the cell. At its one k-point, the perfect crystal's lowest empty level lies 0.25 eV above the conduction-band bottom, and the electron gains up to 0.06 eV by exchange with itself.", "A shallow level's depth isn't the hybrid's own, since the model takes the mass and permittivity that the study in r²SCAN used."]}, "run_times": ["HSE06 single point, with a search for lower states, in our DFT code (50 atoms): 13 s on one H100.", "HSE06 relaxation, with a search for lower states, in our DFT code, 3 runs (50 atoms): 161 to 1,005 s each on 8 vCPUs (AMD EPYC, Intel Xeon).", "HSE06 band edges of the host in our DFT code (10 atoms): 12 s on 16 vCPUs (AMD EPYC).", "HSE06 relaxation of the host's own cell in our DFT code (10 atoms): 47 s on 8 vCPUs (AMD EPYC).", "HSE06 band edges of the host in our DFT code (10 atoms): 24 s on 8 vCPUs (AMD EPYC).", "DD-RSH-CAM single point, with a search for lower states, in our DFT code (50 atoms): 219 s on 8 vCPUs (AMD EPYC).", "DD-RSH-CAM relaxation, with a search for lower states, in our DFT code, 3 runs (50 atoms): 155 to 756 s each on 8 vCPUs (AMD EPYC, Intel Xeon).", "DD-RSH-CAM band edges of the host in our DFT code (10 atoms): 14 s on 16 vCPUs (AMD EPYC).", "DD-RSH-CAM relaxation of the host's own cell in our DFT code (10 atoms): 58 s on 8 vCPUs (AMD EPYC).", "DD-RSH-CAM band edges of the host in our DFT code (10 atoms): 74 s on 8 vCPUs (Intel Xeon).", "HSE06 single point of a reference in our DFT code, 2 runs (2 atoms): 18 s each on 8 vCPUs (AMD EPYC).", "r²SCAN+rVV10 single point, with a search for lower states, in our DFT code, 2 runs (50 atoms): 138 to 229 s each on 8 vCPUs (Intel Xeon).", "r²SCAN+rVV10 single point of a reference in our DFT code, 2 runs (2 atoms): 6 to 17 s each on 8 vCPUs (Intel Xeon)."]}